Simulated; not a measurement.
{"formula": "AlVO4", "space_group": "P-1", "property": "infrared spectrum", "method": {"name": "r²SCAN, from the harmonic vibrations at Γ and the Born charges", "program": "dft", "known_error": "In our tests of r²SCAN on 200 measured infrared and Raman lines of 41 crystals, half of the frequencies were within 1.6% and nine in ten within 7%, soft ones worst, but no intensity was compared with a measurement."}, "notes": ["By symmetry, the optical modes are 54Ag, seen in Raman spectra alone; and 51Au, seen in infrared spectra alone.", "The lines are at their harmonic, transverse frequencies. Stability away from Γ wasn't calculated. Only some are described one by one, mostly the strongest. Intensities are areas, averaged over directions and for a mole of the formula as it's written. A relative one has the largest as 100, and is null where symmetry forbids the line. Only the main shares of the kinetic energy are given. A line with no motion named may still stretch bonds.", "The remaining notes are on the crystal's structure and ground state.", "In our tests on thirteen oxides of pentavalent V, the gap in r²SCAN was from 13% narrower than the measured one to 30% wider, and more often wider."], "caution": "Some of these results are doubtful; see the notes after them.", "structure": {"cell": {"a": 6.523, "b": 7.744, "c": 9.119, "alpha": 96.2, "beta": 107.21, "gamma": 101.43}, "sites": [["Al", "2i", 0.0372, 0.1926, 0.4924], ["Al", "2i", 0.251, 0.8004, 0.0918], ["Al", "2i", 0.4609, 0.383, 0.7102], ["V", "2i", 0.0029, 0.4963, 0.7553], ["V", "2i", 0.196, 0.1003, 0.8439], ["V", "2i", 0.4832, 0.1997, 0.3751], ["O", "2i", 0.0425, 0.2006, 0.9255], ["O", "2i", 0.0493, 0.0233, 0.6427], ["O", "2i", 0.0493, 0.349, 0.3521], ["O", "2i", 0.1553, 0.3685, 0.6741], ["O", "2i", 0.1594, 0.5977, 0.9319], ["O", "2i", 0.2486, 0.6354, 0.2365], ["O", "2i", 0.2528, 0.7971, 0.5326], ["O", "2i", 0.2578, 0.9351, 0.9343], ["O", "2i", 0.3546, 0.2267, 0.5239], ["O", "2i", 0.3583, 0.0093, 0.2461], ["O", "2i", 0.4563, 0.2428, 0.8612], ["O", "2i", 0.4778, 0.3818, 0.2851]], "relaxed_in": "r²SCAN", "starting_structure": "a calculated one from the Materials Project"}, "values": {"infrared_active_lines": 51, "strongest_line_cm-1": 732, "its_intensity_km_per_mol": 772, "total_intensity_km_per_mol": 5941, "highest_polar_longitudinal_frequency_cm-1": 1084, "lines": [{"frequency_cm-1": 100, "symmetry": "Ag", "relative_intensity": null, "raman_active": true, "kinetic_energy": "O 60%, V 26%"}, {"frequency_cm-1": 451, "symmetry": "Au", "relative_intensity": 44, "raman_active": false, "kinetic_energy": "O 60%, Al 32%"}, {"frequency_cm-1": 576, "symmetry": "Au", "relative_intensity": 31, "raman_active": false, "kinetic_energy": "O 60%, Al 30%"}, {"frequency_cm-1": 611, "symmetry": "Au", "relative_intensity": 28, "raman_active": false, "kinetic_energy": "O 66%, Al 30%"}, {"frequency_cm-1": 703, "symmetry": "Au", "relative_intensity": 91, "raman_active": false, "kinetic_energy": "O 70%, V 29%", "motion": "stretches V–O"}, {"frequency_cm-1": 732, "symmetry": "Au", "relative_intensity": 100, "raman_active": false, "kinetic_energy": "O 69%, V 23%", "motion": "stretches V–O"}, {"frequency_cm-1": 921, "symmetry": "Au", "relative_intensity": 30, "raman_active": false, "kinetic_energy": "O 76%, V 23%", "motion": "stretches V–O"}, {"frequency_cm-1": 948, "symmetry": "Au", "relative_intensity": 48, "raman_active": false, "kinetic_energy": "O 77%, V 22%", "motion": "stretches V–O"}, {"frequency_cm-1": 995, "symmetry": "Au", "relative_intensity": 70, "raman_active": false, "kinetic_energy": "O 83%, V 17%", "motion": "stretches V–O"}, {"frequency_cm-1": 1057, "symmetry": "Au", "relative_intensity": 2, "raman_active": false, "kinetic_energy": "O 80%, V 18%", "motion": "stretches V–O"}], "all_absorbing_lines_cm-1": [138, 143, 152, 168, 171, 186, 203, 219, 228, 249, 258, 266, 280, 292, 306, 315, 318, 323, 339, 343, 348, 361, 376, 381, 386, 415, 422, 427, 443, 449, 451, 467, 473, 505, 527, 537, 560, 576, 611, 703, 732, 760, 823, 864, 900, 921, 948, 966, 979, 995, 1057], "their_relative_intensities": [0, 0, 0, 0, 0, 0, 1, 0, 1, 1, 3, 2, 7, 4, 1, 18, 2, 8, 8, 4, 8, 1, 1, 13, 2, 20, 27, 19, 25, 24, 44, 19, 12, 6, 5, 12, 4, 31, 28, 91, 100, 4, 1, 2, 17, 30, 48, 23, 19, 70, 2]}, "ground_state": {"method": "r²SCAN", "program": "dft", "energy_above_hull_meV_per_atom": 0, "magnetic_order": "none"}, "notes_on_the_results": {"notes": ["The second strongest line, at 703 cm⁻¹, is 91% as strong as the strongest, so a small error could make them change places.", "The Born charges, as means over directions and each element's atoms, are 3.86 for Al, 3.64 for V and −1.88 for O."]}, "run_times": {"this_property": ["r²SCAN DFPT Γ-point phonons, permittivity and Born charges with their ground state (36 atoms, 24 k-points): 32 min on 16 vCPUs (AMD EPYC)."]}}